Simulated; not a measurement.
{"series": "A metal's adatom takes a ligand from the terrace and desorbs (the metal and its face: Cu on Cu(111); the element that it takes: Br; its other ligands, which are O atoms: 0; the atoms of that element on the cell's terrace: 1)", "what_changes": "the atoms of that element that it already has", "about": "These values are gathered from the members' own records, and the series may have further members that aren't given here. A pair of members is compared in the methods that have both. The methods disagree on it if two put it in opposite orders, each by more than any stated margin, and it's otherwise too close to tell if one is within that margin. Signs are counted likewise. A percentage is null where the mean size is within the margin. Agreement between methods doesn't show that they're right.", "quantities": [{"quantity": "the barrier to the ligand's uptake, from the lowest earlier minimum, in eV", "methods_and_checks": ["Plane-wave PAW DFT on slabs in the DFT code, with no zero-point terms. A learned potential proposed the structures, r²SCAN+rVV10 converged them, and any other method is a single point on those. This sort of step hasn't been checked against measurements. In a related check of 14 measured bonds of H, O, Cl and I atoms to metals, r²SCAN+rVV10 overbound by a mean 12% (28% in the four with a halogen), where RPBE erred by 5%. RPBE has no dispersion term, so can put a state that dispersion binds, as it does a large adsorbed molecule, far too high. The methods' agreement is therefore also counted without it. Each member's path starts from just one arrangement. So a difference of several tenths of an eV, or as much as a barrier itself, may only reflect the side from which the ligand comes, or a missed path."], "members": [{"member": "0", "r²SCAN+rVV10": 0.11, "rev-vdW-DF2": 0.1, "RPBE": 0.09}, {"member": "1", "note": "Its own record lists a doubt. The barrier counts from before a move of 2.1 Å to the path's start, whose own saddle wasn't located. ", "r²SCAN+rVV10": 0.11, "rev-vdW-DF2": 0.1, "RPBE": 0.08}], "agreement": {"margin": 0.03, "all methods but RPBE": {"on_each_member's_sign": {"agree": 2, "disagree": 0}, "on_each_pair's_order": {"agree": 0, "disagree": 0, "too_close_to_tell": 1}}, "all methods": {"on_each_member's_sign": {"agree": 2, "disagree": 0}, "on_each_pair's_order": {"agree": 0, "disagree": 0, "too_close_to_tell": 1}}, "rev-vdW-DF2 against r²SCAN+rVV10": {"on_each_member's_sign": {"agree": 2, "disagree": 0}, "on_each_pair's_order": {"agree": 0, "disagree": 0, "too_close_to_tell": 1}, "mean_difference": -0.01, "mean_absolute_difference_as_percent_of_the_mean_size": 9.1, "mean_absolute_difference_in_changes_between_members_as_percent_of_their_mean_size": null}, "RPBE against r²SCAN+rVV10": {"on_each_member's_sign": {"agree": 2, "disagree": 0}, "on_each_pair's_order": {"agree": 0, "disagree": 0, "too_close_to_tell": 1}, "mean_difference": -0.025, "mean_absolute_difference_as_percent_of_the_mean_size": 22.7, "mean_absolute_difference_in_changes_between_members_as_percent_of_their_mean_size": null}}}, {"quantity": "the reaction energy of the ligand's uptake, to the lowest adsorbed product found, in eV", "methods_and_checks": ["Plane-wave PAW DFT on slabs in the DFT code, with no zero-point terms. A learned potential proposed the structures, r²SCAN+rVV10 converged them, and any other method is a single point on those. This sort of step hasn't been checked against measurements. In a related check of 14 measured bonds of H, O, Cl and I atoms to metals, r²SCAN+rVV10 overbound by a mean 12% (28% in the four with a halogen), where RPBE erred by 5%. RPBE has no dispersion term, so can put a state that dispersion binds, as it does a large adsorbed molecule, far too high. The methods' agreement is therefore also counted without it."], "members": [{"member": "0", "r²SCAN+rVV10": -0.07, "rev-vdW-DF2": -0.08, "RPBE": -0.17}, {"member": "1", "note": "Its own record lists a doubt.", "r²SCAN+rVV10": -0.04, "rev-vdW-DF2": -0.07, "RPBE": -0.14}], "agreement": {"margin": 0.03, "all methods but RPBE": {"on_each_member's_sign": {"agree": 2, "disagree": 0}, "on_each_pair's_order": {"agree": 0, "disagree": 0, "too_close_to_tell": 1}}, "all methods": {"on_each_member's_sign": {"agree": 2, "disagree": 0}, "on_each_pair's_order": {"agree": 0, "disagree": 0, "too_close_to_tell": 1}}, "rev-vdW-DF2 against r²SCAN+rVV10": {"on_each_member's_sign": {"agree": 2, "disagree": 0}, "on_each_pair's_order": {"agree": 0, "disagree": 0, "too_close_to_tell": 1}, "mean_difference": -0.02, "mean_absolute_difference_as_percent_of_the_mean_size": 36.4, "mean_absolute_difference_in_changes_between_members_as_percent_of_their_mean_size": 66.7}, "RPBE against r²SCAN+rVV10": {"on_each_member's_sign": {"agree": 2, "disagree": 0}, "on_each_pair's_order": {"agree": 0, "disagree": 0, "too_close_to_tell": 1}, "mean_difference": -0.1, "mean_absolute_difference_as_percent_of_the_mean_size": 181.8, "mean_absolute_difference_in_changes_between_members_as_percent_of_their_mean_size": 0.0}}}, {"quantity": "the desorption energy of the lowest adsorbed product found, in eV", "methods_and_checks": ["Plane-wave PAW DFT on slabs in the DFT code, with no zero-point terms. A learned potential proposed the structures, r²SCAN+rVV10 converged them, and any other method is a single point on those. This sort of step hasn't been checked against measurements. In a related check of 14 measured bonds of H, O, Cl and I atoms to metals, r²SCAN+rVV10 overbound by a mean 12% (28% in the four with a halogen), where RPBE erred by 5%. RPBE has no dispersion term, so can put a state that dispersion binds, as it does a large adsorbed molecule, far too high. The methods' agreement is therefore also counted without it."], "members": [{"member": "0", "r²SCAN+rVV10": 2.99, "rev-vdW-DF2": 2.48, "RPBE": 1.67}, {"member": "1", "note": "Its own record lists a doubt.", "r²SCAN+rVV10": 3.51, "rev-vdW-DF2": 2.96, "RPBE": 1.8}], "agreement": {"margin": 0.03, "all methods but RPBE": {"on_each_member's_sign": {"agree": 2, "disagree": 0}, "on_each_pair's_order": {"agree": 1, "disagree": 0}}, "all methods": {"on_each_member's_sign": {"agree": 2, "disagree": 0}, "on_each_pair's_order": {"agree": 1, "disagree": 0}}, "rev-vdW-DF2 against r²SCAN+rVV10": {"on_each_member's_sign": {"agree": 2, "disagree": 0}, "on_each_pair's_order": {"agree": 1, "disagree": 0}, "mean_difference": -0.53, "mean_absolute_difference_as_percent_of_the_mean_size": 16.3, "mean_absolute_difference_in_changes_between_members_as_percent_of_their_mean_size": 7.7}, "RPBE against r²SCAN+rVV10": {"on_each_member's_sign": {"agree": 2, "disagree": 0}, "on_each_pair's_order": {"agree": 1, "disagree": 0}, "mean_difference": -1.52, "mean_absolute_difference_as_percent_of_the_mean_size": 46.6, "mean_absolute_difference_in_changes_between_members_as_percent_of_their_mean_size": 75.0}}}, {"quantity": "the reaction energy, to the product in the gas, in eV", "methods_and_checks": ["Plane-wave PAW DFT on slabs in the DFT code, with no zero-point terms. A learned potential proposed the structures, r²SCAN+rVV10 converged them, and any other method is a single point on those. This sort of step hasn't been checked against measurements. In a related check of 14 measured bonds of H, O, Cl and I atoms to metals, r²SCAN+rVV10 overbound by a mean 12% (28% in the four with a halogen), where RPBE erred by 5%. RPBE has no dispersion term, so can put a state that dispersion binds, as it does a large adsorbed molecule, far too high. The methods' agreement is therefore also counted without it."], "members": [{"member": "0", "r²SCAN+rVV10": 2.92, "rev-vdW-DF2": 2.4, "RPBE": 1.5}, {"member": "1", "note": "Its own record lists a doubt.", "r²SCAN+rVV10": 3.47, "rev-vdW-DF2": 2.9, "RPBE": 1.66}], "agreement": {"margin": 0.03, "all methods but RPBE": {"on_each_member's_sign": {"agree": 2, "disagree": 0}, "on_each_pair's_order": {"agree": 1, "disagree": 0}}, "all methods": {"on_each_member's_sign": {"agree": 2, "disagree": 0}, "on_each_pair's_order": {"agree": 1, "disagree": 0}}, "rev-vdW-DF2 against r²SCAN+rVV10": {"on_each_member's_sign": {"agree": 2, "disagree": 0}, "on_each_pair's_order": {"agree": 1, "disagree": 0}, "mean_difference": -0.545, "mean_absolute_difference_as_percent_of_the_mean_size": 17.1, "mean_absolute_difference_in_changes_between_members_as_percent_of_their_mean_size": 9.1}, "RPBE against r²SCAN+rVV10": {"on_each_member's_sign": {"agree": 2, "disagree": 0}, "on_each_pair's_order": {"agree": 1, "disagree": 0}, "mean_difference": -1.62, "mean_absolute_difference_as_percent_of_the_mean_size": 50.5, "mean_absolute_difference_in_changes_between_members_as_percent_of_their_mean_size": 70.9}}}]}